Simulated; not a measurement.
{"formula": "Ag2BiF6", "space_group": "Pmn2_1", "property": "lattice thermal conductivity", "of": {"temperature_K": 300}, "method": {"name": "the phonons' Boltzmann equation with three-phonon, four-phonon and isotope scattering but none by electrons or spins, and wave-like tunnelling between branches, on forces from r²SCAN", "program": "The DFT code, phono3py 4.13 and FourPhonon 1.3, with our own scripts for the force constants", "known_error": "In our tests near 300 K, some in PBEsol, crystals that were too anharmonic for this method or had imaginary modes came out at 0.3 to 4 times the measured value."}, "notes": ["The crystal is taken as perfectly ordered, and any mixing of its elements on one kind of site, as in a solid solution, would usually lower the conductivity, and greatly if their masses differ widely.", "An element's sites are numbered in the order in which the structure lists them.", "The supercells' electrons are smeared by 0.2 eV, which weakens any anomaly that comes from the Fermi surface.", "Wavevectors q are in the reciprocal axes of the conventional cell.", "The vibrations are calculated without spin–orbit coupling, which can shift them with such heavy atoms.", "The remaining notes are on the crystal's structure and ground state.", "Without a U, r²SCAN can turn an insulating oxide or halide with moments into a metal.", "r²SCAN can give a metal moments that are too large, or that the real one lacks, and can choose the wrong order."], "caution": "Some of these results are doubtful; see the notes after them.", "values": {"conductivity_W_per_m_K": null}, "structure": {"cell": {"a": 11.556, "b": 5.563, "c": 4.252}, "sites": [["Ag", "4b", 0.1709, 0.2333, 0], ["Bi", "2a", 0, 0.721, 0.4433], ["F", "2a", 0, 0.397, 0.1005], ["F", "2a", 0, 0.8909, 0.9265], ["F", "4b", 0.1525, 0.4958, 0.5962], ["F", "4b", 0.167, 0.9709, 0.3962]], "relaxed_in": "r²SCAN", "starting_structure": "a calculated one from the Alexandria database"}, "ground_state": {"method": "r²SCAN", "program": "dft", "energy_above_hull_meV_per_atom": 31, "magnetic_order": "ferromagnetic"}, "notes_on_the_results": {"notes": ["The conductivity isn't settled, since at 300 K the calculated widths of its phonons are on average 29.8% of their frequencies, counting none as over 100%, and we trust this perturbation theory only up to 8%. The fitted force constants give no imaginary phonon.", "The solution itself came to 0.81 W/(m K), as a mean over directions. That and the figures below may be far off, and count as no values. In our tests, crystals that were too anharmonic mostly came out at 0.4 to 0.9 times their measured conductivities, but CuI at 4 times. The force constants were fitted to the forces in 40 randomly displaced supercells, without the long-range forces of Born charges, which need a gap.", "By direction, the solution came to 0.91 W/(m K) along a, 0.77 along b and 0.76 along c.", "The forces are those of the ferromagnetic state that was calculated, at 0 K. Heat that the spins carry is left out, and so is their scattering of phonons. That scattering would lower the lattice's part, above all where the spins are disordered. In r²SCAN the crystal has no gap, or one of under 0.1 eV. Heat that electrons carry, which is most of a good metal's, is left out, and so is their scattering of phonons. In our test, InAs, InSb and black phosphorus, whose calculated gaps are under 0.1 eV, came within 13% of their measured conductivities. Cu, TiC and θ-TaN came within 15% of the lattice's part in published calculations that have that scattering, but W was 4 times as high. Al was about 2 to 3.5 times as high as published even without it. TiN, HfN, TaC and NbC, which were checked for their high values, were 4 to 9 times as high as published lattice parts.", "The heat capacity is 2.54 MJ/(m³ K). In displacements as large as classical thermal motion's, the cubic forces are 29% of the harmonic ones. The strongest bonds set that figure, which says little of a loosely held atom. Over all the modes, most of which carry little heat, the phonons' widths are on average 29.8% of their frequencies. Four-phonon collisions make 27% of the scattering of those that carry the heat.", "Half of the heat is carried by phonons below 36 cm⁻¹, and nine tenths below 247, in a spectrum that reaches 427 and whose widest gap runs from 349 to 377. Half is carried by free paths of over 0.61 nm, in modes that hold 2.0% of the heat capacity. Half is carried by phonons that are faster than 1.3 km/s, and half by those that live longer than 0.52 ps. These medians follow whichever modes still carry the heat, so more scattering can raise them.", "By frequency, in steps of 50 cm⁻¹ from zero, the shares of the heat are 59, 13, 6, 6, 6, 4 and 3%, with 3% above 350. By branch, counted from the lowest at each wavevector, the first 6 carry 13, 22, 14, 5, 3 and 1%, and the other 48 together 40%.", "These are the 8 modes with the largest shares of the heat on this mesh of 495 wavevectors, each with its number of equivalent wavevectors, its frequency, speed and lifetime, and their joint share: branch 2 at q = (1/5, 0, 0), ×2, 10 cm⁻¹, 1.8 km/s, 24 ps, 5.3%; branch 3 at q = (0, 0, 1/11), ×2, 13 cm⁻¹, 1.8 km/s, 16 ps, 4.8%; branch 2 at q = (1/5, 1/9, 0), ×4, 15 cm⁻¹, 1.7 km/s, 5.7 ps, 2.2%; branch 2 at q = (1/5, 1/9, 1/11), ×8, 18 cm⁻¹, 1.5 km/s, 3.2 ps, 1.9%; branch 1 at q = (1/5, 0, 0), ×2, 9 cm⁻¹, 1.5 km/s, 12 ps, 1.8%; branch 1 at q = (1/5, 1/9, 0), ×4, 13 cm⁻¹, 1.5 km/s, 5.3 ps, 1.7%; branch 2 at q = (0, 1/9, 0), ×2, 11 cm⁻¹, 1.6 km/s, 7.1 ps, 1.6%; branch 3 at q = (1/5, 0, 0), ×2, 21 cm⁻¹, 3.4 km/s, 1.8 ps, 1.4%. The modes nearest Γ also stand for the longer waves that the mesh misses, so their shares, and those of the lowest frequencies, depend on the mesh. The four-phonon rates are sampled at random, so the lifetime and share of a mode that is scattered mostly that way can be far off.", "It would be 8% higher without four-phonon scattering, the same with one isotope of each element, and the same by relaxation times, which treat every collision as resisting the flow. Tunnelling between modes gives 83% of it, or 0.68 W/(m K), which is left out of the shares of the heat above. In grains of 100 nm, whose walls scatter every phonon, it is 0.81 W/(m K), or 100% as much. That includes 0.68 W/(m K) of tunnelling, which was calculated again with the walls' scattering added to the modes' widths. Of the heat in those grains, tunnelling aside, half is carried below 39 cm⁻¹ and nine tenths below 252, and the lowest three branches carry 47%. With tunnelling, the conductivity within such a grain is 0.90 W/(m K) along a, 0.76 along b and 0.76 along c. Tunnelling isn't calculated again for the mean values without four-phonon scattering and with one isotope of each element, but is held at 0.68 W/(m K).", "By the fitted force constants, the lowest optical mode at Γ is 40 cm⁻¹, moving the atoms mostly along b, with 62% of its kinetic energy on Bi, 26% on F (11% on F3) and 12% on Ag; and the lowest mode of the waves that double the cell, at q = (1/2, 1/2, 1/2), is 21 cm⁻¹, with 57% of its kinetic energy on Ag and 38% on F (13% on F4 and 11% on F3). Under 40 cm⁻¹ the fit can be off by tens of cm⁻¹, and can hide a weak instability. A mode can be low because its atoms are heavy, so these shares needn't show which atom is held most loosely.", "At 300 K its phonons are strongly damped. Heat then also shifts their frequencies, which is left out, and can change the value by a third or more.", "Its harmonic spectrum, by frozen waves, leaves it unsettled whether any mode is imaginary. The lowest came out at 12i cm⁻¹ at q = (0, 1/2, 0).", "The remaining notes are on the crystal's structure and ground state.", "The crystal's relaxation began in space group P4_2/mnm with 18 atoms in the primitive cell, and didn't keep that symmetry."]}, "run_times": {"this_property": ["Drawing of randomly displaced supercells: 2 s on 4 vCPUs (AMD EPYC).", "r²SCAN single point, 44 runs (spin-polarised): from 69 s (108 atoms, 2×2×2 k-mesh) to 9.7 min (180 atoms, 18 k-points) on 16 vCPUs, summing to 3.0 h.", "phono3py and FourPhonon, phonon Boltzmann transport with three-phonon scattering and randomly sampled four-phonon processes, after a fit of force constants to given forces (18 atoms, 495 three-phonon q-points): 5.6 min on 16 vCPUs (AMD EPYC).", "Together these used 50 vCPU-hours."]}}